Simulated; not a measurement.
{"formula": "FeIr2", "space_group": "Cmcm", "property": "surface energy and work function", "of": {"face": "(0 0 1)", "termination": "FeIr2, with FeIr2 at 2.15 Å beneath it as cut"}, "method": {"name": "r²SCAN on a slab", "program": "dft", "known_error": "In our r²SCAN tests on four faces of Fe and Ni, work functions were 0.25 to 1.0 eV too low, and Fe's mean surface energy matched measurement; other magnets' are untested."}, "notes": ["The slab was started in the crystal's magnetic order, and no other was tried at the face.", "The surface stress is rough: in our test on one face of a metal, it went from 0.8 to 1.9 N/m with the mesh and the thickness.", "The moments are sizes, for each element's outermost atoms, however deep those lie. Each is within a sphere whose radius is about 0.4 of its atom's shortest bond, so a change in that bond at the face changes the value by that alone.", "The cut breaks 31.9 Fe–Ir (2.67 to 2.72 Å) and 16.0 Ir–Ir (2.64 to 2.73 Å) bonds per nm², for the two new faces together.", "The slab is bare and stoichiometric. A learned potential (PET-OMat) chose its cut and starting positions, from which r²SCAN relaxed it. A reconstruction may have been missed, and no other thickness was tried.", "The values leave out spin–orbit coupling.", "The remaining notes are on the crystal's structure and ground state.", "r²SCAN puts the magnetic metals Cr, Fe and Co too low in energy beside many of their compounds, so one that has been made can seem unstable, most of all where that element is among its competing phases.", "A non-collinear magnetic order, of which none was calculated, may be lower.", "r²SCAN can give a metal moments that are too large, or that the real one lacks, and can choose the wrong order."], "caution": "The crystal's structure or ground state is in some doubt; see the notes after the results.", "structure": {"cell": {"a": 2.724, "b": 13.809, "c": 4.331}, "sites": [["Fe", "4c", 0, 0.1082, 0.25], ["Ir", "4c", 0, 0.4422, 0.25], ["Ir", "4c", 0, 0.7738, 0.25]], "relaxed_in": "r²SCAN", "starting_structure": "a calculated one from the Alexandria database", "slab": {"atoms": 36, "thickness_A": 13.0, "surface_cell": {"a": 2.72, "b": 13.81, "gamma": 90.0}}}, "values": {"surface_energy_J_per_m2": 2.12, "work_function_eV": 5.29, "tensile_surface_stress_averaged_over_directions_N_per_m": 3.1, "outer_atoms_move_out_from_slab_middle_A": {"Ir": -0.04, "Fe": -0.08}, "moment_within_spheres_of_topmost_atoms_μB": {"Fe": 3.27}, "their_moment_within_spheres_in_the_crystal_μB": {"Fe": 3.04}}, "ground_state": {"method": "r²SCAN", "program": "dft", "energy_above_hull_meV_per_atom": 96, "magnetic_order": "antiferromagnetic"}, "notes_on_the_results": {"notes": ["Another cut of this face gives 2.13 J/m².", "The remaining notes are on the crystal's structure and ground state.", "Another structure of this formula, one from Alexandria in space group C2/m, lies 46 meV per atom below the crystal.", "In its magnetic order, a distortion strains the crystal by up to 0.2% and shifts atoms by up to 0.02 Å, which is averaged out in the structure that is given."]}, "run_times": {"this_property": ["The learned potential PET-OMat, first guess at the structure, which DFT may not use (12 atoms): 13 s on 4 vCPUs (AMD EPYC).", "The learned potential PET-OMat, screening and relaxations of candidate slabs, 3 runs (at most 96 atoms): from 37 s (1 face) to 2.0 min (13 faces) on 16 vCPUs, summing to 3.4 min.", "r²SCAN relaxation in a fixed cell, 4 runs (spin-polarised, cell with vacuum): from 40 s (36 atoms, 42 k-points, 5 steps) to 5.8 min (24 atoms, 70 k-points, 5 steps) on 16 vCPUs, summing to 8.9 min.", "r²SCAN single point, 7 runs (spin-polarised): from 46 s (24 atoms, 140 k-points, cell with vacuum) to 2.8 min (12 atoms, 1,400 k-points) on 16 vCPUs, summing to 13 min.", "Together these used 6.8 vCPU-hours.", "These runs were for 4 cuts of its faces together."]}}